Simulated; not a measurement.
{"formula": "Y2CoO5", "space_group": "Pnma", "property": "plasma frequency and Fermi velocity", "method": {"name": "r²SCAN+U (U = 2.3 eV on Co)", "program": "The DFT code and BoltzTraP2 26.3.1", "known_error": "In our tests on 28 metals, its plasma frequencies missed the measured ones by 13% in the median and were mostly too high, most of all in the magnets Fe and FeSn, at 1.7 and 2.6 times the measured."}, "notes": ["BoltzTraP2 interpolated the bands from 241 irreducible k-points. The sums over the Fermi surface are at 300 K, without spin–orbit coupling. The plasma frequency is Drude's, unscreened. All electrons are taken to have one mean free path λ, which isn't calculated. Correlations that make electrons heavier are left out.", "These figures depend on the U, and this method can leave a real Mott insulator metallic.", "These are the figures of the magnetic order that is given, and can change much with that order.", "The remaining notes are on the crystal's structure and ground state.", "r²SCAN+U can choose the wrong magnetic order, or give one to a crystal that really has none."], "caution": "The crystal's structure or ground state is in some doubt; see the notes after the results.", "structure": {"cell": {"a": 10.245, "b": 3.681, "c": 11.114}, "sites": [["Y", "4c", 0.1056, 0.25, 0.2218], ["Y", "4c", 0.1371, 0.25, 0.557], ["Co", "4c", 0.182, 0.25, 0.8787], ["O", "4c", 0.0158, 0.25, 0.8363], ["O", "4c", 0.2207, 0.25, 0.0395], ["O", "4c", 0.2617, 0.25, 0.381], ["O", "4c", 0.2623, 0.25, 0.7286], ["O", "4c", 0.4903, 0.25, 0.1034]], "relaxed_in": "r²SCAN+U (U = 2.3 eV on Co)", "starting_structure": "a calculated one from the Alexandria database"}, "values": {"plasma_frequency_eV": 0.94, "rms_fermi_velocity_1e5_m_per_s": 1.92, "resistivity_times_mean_free_path_1e-16_ohm_m2": 118, "lowest_plasma_frequency_eV": 0.4, "highest_plasma_frequency_eV": 1.33, "resistivity_times_mean_free_path_along_best_axis_1e-16_ohm_m2": 65.0, "resistivity_times_mean_free_path_along_worst_axis_1e-16_ohm_m2": 642, "spin_polarisation_of_current_percent": 100}, "ground_state": {"method": "r²SCAN+U", "program": "dft", "energy_above_hull_meV_per_atom": 87, "magnetic_order": "ferromagnetic"}, "notes_on_the_results": {"notes": ["The plasma frequency is 1.33 eV along b, 0.85 along a and 0.40 along c, with a root mean square of 0.94.", "The resistivity times λ is 65.0 × 10⁻¹⁶ Ω m² along b, 117 along a and 642 along c, with a harmonic mean of 118.", "The mean plasma frequency is 0.94 eV for the majority spin and 0.00 eV for the minority spin, which add in squares. In these sums the two spins have 0.12 and 0.00 states per eV and atom. With one relaxation time, the current's spin polarisation is 100%, in favour of the majority spin.", "The remaining notes are on the crystal's structure and ground state.", "The crystal comes out as a metal with its U, which suits insulators: a U favours moments, and an order of charges or orbitals that would open a gap can be missed."]}, "run_times": {"this_property": ["r²SCAN+U single point with band energies, 7 runs (32 atoms, 256 k-points, spin-polarised): from 69 s (bands at 40 k-points) to 2.3 min (bands at 241 k-points) on 16 vCPUs (AMD EPYC), summing to 13 min.", "BoltzTraP2, band interpolation and Boltzmann transport, 3 runs (32 atoms): from 2 s (14 bands, 40 irreducible k-points) to 5 s (14 bands, 241 irreducible k-points) on 4 vCPUs (AMD EPYC), summing to 9 s.", "Together these used 3.4 vCPU-hours."]}}